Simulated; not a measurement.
{"film": "hydrogenated amorphous silicon nitride (SiN:H) with 20% H", "guest": "Pd", "method": "Plane-wave PAW DFT in our DFT code, at Γ, in fixed periodic cells with one added atom of the guest. Many starts were proposed by a learned potential, and r²SCAN found every structure here, with a cutoff of 330 eV, coarse grids and a held total spin. Energies are single points at those structures, with a free spin and the program's search for lower electronic states, in r²SCAN, r²SCAN+rVV10 and PBEsol at 570 eV, and in HSE06 and DD-PBE0 at 510 eV. (The cutoffs are smooth, and the program's warnings quote their upper ends, 10% higher.) Another method may prefer another site, spin or path than r²SCAN's. DD-PBE0 is PBE0 with 1/ε∞ of exact exchange, here 0.28. A full shell with a wide gap was tested for a magnetic state only in r²SCAN. There is no spin–orbit coupling, and no thermal or zero-point term. A cell's highest filled and lowest empty Kohn–Sham levels are given where they lie at the guest, shifted for its images, which can put them outside the gap.", "cells": "The film is modelled by 5 periodic cells, with no surface, which were chosen from 12 for a low energy and a wide gap. Each was built from chosen groups, with no dangling bond, by Wooten, Winer and Weaire's bond switching on our own rough springs, at a chosen 2.5 g/cm³, so its chemistry is assumed, and a deposited film has more defects. The learned potential PET-MAD-S 1.6 then relaxed each, with or without a brief anneal, and kept whichever of 40 or more local disturbances lowered it, and r²SCAN+rVV10 relaxed it to zero stress. This record uses 4 of them. Once relaxed, the fourth has one twofold N.", "check_against_measurements": "We found no measured energy of solution or charge level to check these against. Ten ions' bonds in silica, two silicate glasses and As₂Se₃ were a mean of 3.7% from those in X-ray absorption, and mostly too long, which missed our mark of 3%. The measured ions have compensating charges nearby, which these lack, and six are in a glass of another composition.", "known_errors": "Cells scatter by a median 0.14 eV, and in 10 trials another seed's first search moved the stablest energy by a mean of 0.15 eV (each about 6% of a typical one), and at worst by 0.65 eV. In cells four times as large, 9 energies at charge +1 moved by a mean of 0.02 eV (about 1%), 16 at +2 by 0.10 eV (2%), and 10 at higher charges by 0.25 eV (5%), and at worst by 0.53 eV. About a tenth of charged sites have a potential that is centred away from the guest, and can be further off. VASP's r²SCAN, at the same structures, differed from 21 energies of solution by a mean of 0.04 eV (1.5%). A search twice as hard found a site over 0.1 eV lower for 16 of 81 charges, and ended that much higher for 3. Real films have rarer and deeper sites, and other defects, than a few small cells do, and their density may differ.", "film_alone": {"atoms_in_a_cell": {"Si": 44, "N": 62, "H": 26}, "density_g_per_cm3": 2.55, "r²SCAN_permittivity_at_Γ_as_a_median_of_three_cells": {"static": 6.71, "optical": 3.53}, "gap_at_Γ_eV": {"r²SCAN": 4.3, "r²SCAN+rVV10": 4.19, "PBEsol": 3.71, "HSE06": 5.17, "DD-PBE0": 6.19}, "flaws_summed_over_these_cells": {"N with 4 bonds": 1, "N with 2 bonds": 1}}, "definitions": "An energy of solution is that of moving one atom from its own crystal (fcc Pd, relaxed in each semilocal method on a dense mesh), or from the vacuum, to the lowest site found in a cell. Any electrons go to or from the middle of that method's gap. A real contact sets another Fermi level, and each eV higher adds the charge × 1 eV, so a negative energy needn't mean that the metal dissolves. A charge is the whole cell's, and needn't be the guest's oxidation state. Its images are corrected by Kumagai and Oba's scheme. Charges from −1 to +2 were tried. A learned potential relaxed over 100 starts in a cell, in its voids and its bonds, and at each charge r²SCAN relaxed the lowest few and some others. In cell 4 r²SCAN also started from low sites found there for Pt. In cell 2 r²SCAN also started from low sites found there for Ga. In cell 1 r²SCAN also started from low sites found there for Pt. The guest replaces no atom, so a slow reaction with the film could end lower. A charge has values only if r²SCAN leaves no loose electron, hole or spin in the film in at least half of the cells, though the film's own bonds may take up or give a pair of electrons. A level under 0 or over the gap lies in a band. Two of the film's atoms count as bonded up to 0.33 Å over their covalent radii's sum, unless both are Si, Ge, B or P and they share two or more N, O or C neighbours. A bond is listed as broken or made only if their distance also changes by over 0.5 Å, and a metal's contacts with metals, Si or Ge aren't listed.", "stablest_charge_at_mid-gap": {"r²SCAN": "0", "r²SCAN+rVV10": "0", "PBEsol": "0", "HSE06": "0", "DD-PBE0": "0"}, "its_mean_energy_of_solution_eV": {"from_its_crystal": {"r²SCAN": 0.54, "r²SCAN+rVV10": 0.5, "PBEsol": 0.54}, "from_the_free_atom": {"r²SCAN": -3.55, "r²SCAN+rVV10": -3.94, "PBEsol": -3.9, "HSE06": -2.64, "DD-PBE0": -2.59}}, "references'_moments_μB": {"an_atom_of_its_crystal": {"r²SCAN": 0.4, "r²SCAN+rVV10": 0.4, "PBEsol": 0.2}}, "mean_charge_levels_over_the_valence_edge_eV": {"r²SCAN": {"+2/0": 0.64, "0/−1": 3.11}, "r²SCAN+rVV10": {"+2/0": 0.65, "0/−1": 3.09}, "PBEsol": {"+2/0": 0.59, "0/−1": 2.9}, "HSE06": {"+2/0": 1.32, "0/−1": 3.81}, "DD-PBE0": {"+2/+1": 1.86, "+1/0": 1.86, "0/−1": 4.36}}, "methods_agree_on": {"the_stablest_charge": true, "the_sign_from_its_crystal": true, "the_sign_from_the_free_atom": true}, "by_charge": {"−1": {"mean_from_its_crystal_eV": {"PBEsol": 1.59}, "mean_from_the_free_atom_eV": {"r²SCAN": -2.59, "r²SCAN+rVV10": -2.94, "PBEsol": -2.86, "HSE06": -1.42, "DD-PBE0": -1.33}, "r²SCAN_lowest_sites": {"cell 1": {"from_its_crystal_eV": 1.7, "charge_correction_in_that_eV": 0.27, "film's_bonds_changed": {"broken": {"Si–H": 1, "Si–N": 1}}, "neighbours_Å": "H 1.59, N 2.01, Si 2.26, Si 2.32", "guest's_Bader_charge_e": -0.58, "cell's_moment_μB": 1.0, "guest's_Hirshfeld_moment_μB": 0.3, "highest_filled_level": {"over_the_film's_valence_edge_eV": 1.92, "share_on_the_guest": 0.24}, "lowest_empty_level": {"over_the_film's_valence_edge_eV": 2.79, "share_on_the_guest": 0.26}, "atoms_within_3.6_Å_of_the_guest_xyz": "H 0.87 -1.24 0.49; N -1.46 -0.14 -1.37; Si 1.53 0.44 1.61; Si -0.80 2.04 0.75; H -0.01 -1.62 2.37; Si -1.28 1.07 -2.53; H -0.81 -2.28 -1.87; H 1.76 1.18 -2.22; H 0.01 1.81 -2.53; H 0.32 2.90 1.17; N -1.70 1.70 2.16; H 1.83 -2.69 -0.37; Si -3.05 -0.64 -1.16; N 0.67 0.79 3.17; H 2.51 2.22 0.39; N 2.58 1.81 1.31; N 2.70 -0.84 1.97"}, "cell 2": {"charge_correction_in_that_eV": 0.27, "film's_bonds_changed": {"broken": {"Si–H": 1}, "made": {"Si–H": 1}}, "neighbours_Å": "H 1.74, Si 2.29, N 2.52", "guest's_Bader_charge_e": -0.34, "cell's_moment_μB": 1.0, "guest's_Hirshfeld_moment_μB": 0.45, "highest_filled_level": {"over_the_film's_valence_edge_eV": 2.31, "share_on_the_guest": 0.37}, "lowest_empty_level": {"over_the_film's_valence_edge_eV": 3.22, "share_on_the_guest": 0.41}, "atoms_within_3.6_Å_of_the_guest_xyz": "H -0.08 -1.57 0.75; Si 2.23 0.28 0.47; H -1.23 -0.76 2.03; H -2.13 1.30 -0.23; N -2.35 0.47 -0.78; H -0.11 2.51 1.37; H 2.54 -0.59 -1.58; Si 0.23 -3.15 0.79; N 3.16 -0.05 -0.96; N -0.19 -3.20 -0.95; N 2.80 -0.93 1.71; H -0.77 3.20 -1.01; N 2.66 2.08 0.70; H 2.20 -0.81 2.53; Si -2.22 0.83 -2.51; N -1.75 -1.33 2.70; N -0.73 1.61 -3.00; H -1.18 -3.12 -1.13"}, "cell 3": {"charge_correction_in_that_eV": 0.23, "film's_bonds_changed": {"broken": {"Si–H": 1}, "made": {"Si–H": 1}}, "neighbours_Å": "H 1.85, N 2.30, Si 2.32", "guest's_Bader_charge_e": -0.18, "cell's_moment_μB": 1.0, "guest's_Hirshfeld_moment_μB": 0.46, "highest_filled_level": {"over_the_film's_valence_edge_eV": 2.15, "share_on_the_guest": 0.38}, "lowest_empty_level": {"over_the_film's_valence_edge_eV": 3.02, "share_on_the_guest": 0.43}, "atoms_within_3.6_Å_of_the_guest_xyz": "H 1.62 0.04 0.90; N -2.05 1.01 0.19; Si 0.48 -1.01 -2.03; H -1.78 1.96 0.41; Si 2.35 -1.31 1.11; H 0.43 -2.46 -1.80; H -0.75 2.17 -2.14; N -1.04 -0.76 2.88; Si -2.64 0.98 -1.44; N -2.74 -0.84 -1.57; N 2.46 -2.14 -0.41; H 1.59 2.87 -0.07; N 1.46 -2.20 2.36; N 2.09 -0.70 -2.79"}, "cell 4": {"from_its_crystal_eV": 0.23, "charge_correction_in_that_eV": 0.29, "film's_bonds_changed": {"broken": {"Si–N": 3, "Si–H": 1}, "made": {"Si–N": 2}}, "neighbours_Å": "H 1.56, N 2.17, Si 2.30, Si 2.31", "guest's_Bader_charge_e": -0.46, "cell's_moment_μB": 1.0, "guest's_Hirshfeld_moment_μB": 0.3, "highest_filled_level": {"over_the_film's_valence_edge_eV": 2.7, "share_on_the_guest": 0.29}, "lowest_empty_level": {"over_the_film's_valence_edge_eV": 3.63, "share_on_the_guest": 0.28}}}}, "0": {"mean_from_its_crystal_eV": {"r²SCAN": 0.54, "r²SCAN+rVV10": 0.5, "PBEsol": 0.54}, "mean_from_the_free_atom_eV": {"r²SCAN": -3.55, "r²SCAN+rVV10": -3.94, "PBEsol": -3.9, "HSE06": -2.64, "DD-PBE0": -2.59}, "r²SCAN_lowest_sites": {"cell 1": {"from_its_crystal_eV": 0.58, "film's_bonds_changed": {"broken": {"Si–H": 1, "Si–N": 1}, "made": {"N–H": 1}}, "neighbours_Å": "N 2.09, Si 2.23, Si 2.24", "guest's_Bader_charge_e": -0.91, "cell's_moment_μB": 0, "highest_filled_level": {"over_the_film's_valence_edge_eV": 0.34, "share_on_the_guest": 0.38}, "lowest_empty_level": {"over_the_film's_valence_edge_eV": 3.4, "share_on_the_guest": 0.32}, "atoms_within_3.6_Å_of_the_guest_xyz": "N -1.47 -0.36 -1.44; Si -0.78 1.94 0.77; Si 1.53 0.41 1.58; H -1.04 -1.16 -1.89; H -0.09 -1.63 2.50; H 0.01 1.65 -2.54; Si -1.29 0.96 -2.59; H 0.34 2.80 1.18; H 1.77 1.10 -2.23; N -1.70 1.58 2.15; N 0.67 0.70 3.15; N 2.61 -0.97 1.85; H 2.58 2.13 0.39; N 2.63 1.72 1.32; Si -3.14 -0.80 -1.18; H 1.91 -2.92 -0.33; N -1.74 3.05 -0.14"}, "cell 2": {"from_its_crystal_eV": 1.0, "film's_bonds_changed": "none", "neighbours_Å": "H 1.60, N 2.19", "guest's_Bader_charge_e": -0.18, "cell's_moment_μB": 0, "highest_filled_level": {"over_the_film's_valence_edge_eV": 0.52, "share_on_the_guest": 0.51}}, "cell 3": {"from_its_crystal_eV": 0.97, "film's_bonds_changed": "none", "neighbours_Å": "N 2.17, N 2.28, Si 2.32, N 2.67", "guest's_Bader_charge_e": -0.11, "cell's_moment_μB": 0, "highest_filled_level": {"over_the_film's_valence_edge_eV": 0.56, "share_on_the_guest": 0.49}, "lowest_empty_level": {"over_the_film's_valence_edge_eV": 3.28, "share_on_the_guest": 0.33}}, "cell 4": {"from_its_crystal_eV": -0.38, "film's_bonds_changed": {"broken": {"Si–N": 3, "Si–H": 1}, "made": {"Si–N": 2}}, "neighbours_Å": "H 1.56, N 2.12, Si 2.31, Si 2.33", "guest's_Bader_charge_e": -0.47, "cell's_moment_μB": 0, "lowest_empty_level": {"over_the_film's_valence_edge_eV": 2.92, "share_on_the_guest": 0.28}, "atoms_within_3.6_Å_of_the_guest_xyz": "H -0.83 -0.85 -1.01; N 1.22 1.40 1.03; Si 1.74 -1.06 -1.09; Si -0.41 1.74 -1.50; N 0.48 -2.28 1.90; N -1.96 -1.54 1.80; H -2.60 -1.33 1.05; N 3.09 -0.22 -0.48; N -0.21 3.12 -0.46; N 0.23 0.30 3.15; H -1.83 1.72 -1.96; Si 1.21 2.93 0.51; Si 1.61 1.20 2.63; N 1.79 -0.69 -2.72; N 1.78 -2.80 -0.70; N 0.66 1.79 -2.86; Si -1.05 -2.93 1.51; N -1.26 -3.36 -0.19"}}}, "+1": {"mean_from_its_crystal_eV": {"r²SCAN": 2.06, "r²SCAN+rVV10": 1.96, "PBEsol": 2.06}, "mean_from_the_free_atom_eV": {"r²SCAN": -2.03, "r²SCAN+rVV10": -2.48, "PBEsol": -2.39, "HSE06": -1.35, "DD-PBE0": -1.36}, "r²SCAN_lowest_sites": {"cell 1": {"from_its_crystal_eV": 2.39, "charge_correction_in_that_eV": 0.22, "film's_bonds_changed": "none", "neighbours_Å": "N 2.13, N 2.15, N 2.34, N 2.64", "guest's_Bader_charge_e": 0.43, "cell's_moment_μB": 1.0, "guest's_Hirshfeld_moment_μB": 0.68, "highest_filled_level": {"over_the_film's_valence_edge_eV": 0.41, "share_on_the_guest": 0.52}, "lowest_empty_level": {"over_the_film's_valence_edge_eV": 1.88, "share_on_the_guest": 0.64}}, "cell 2": {"from_its_crystal_eV": 2.3, "charge_correction_in_that_eV": 0.22, "film's_bonds_changed": "none", "neighbours_Å": "H 2.12, N 2.12, N 2.15, N 2.27", "guest's_Bader_charge_e": 0.44, "cell's_moment_μB": 1.0, "guest's_Hirshfeld_moment_μB": 0.7, "highest_filled_level": {"over_the_film's_valence_edge_eV": 0.26, "share_on_the_guest": 0.51}, "lowest_empty_level": {"over_the_film's_valence_edge_eV": 1.67, "share_on_the_guest": 0.62}, "atoms_within_3.6_Å_of_the_guest_xyz": "H 0.81 1.37 -1.39; N -0.84 -1.55 -1.19; N 1.03 1.36 1.32; N -1.67 1.32 -0.80; H 1.78 0.75 1.64; H -0.18 -2.31 -1.03; H -1.19 2.03 -1.35; Si -0.23 1.58 2.52; N -0.72 -0.02 2.90; H 2.49 -1.71 -0.03; H 0.24 -2.50 1.73; Si -0.68 -1.09 -2.93; Si -2.37 2.06 0.64; Si -2.26 -0.59 2.24; Si -2.46 -2.04 -0.53; Si 1.55 1.14 -2.63; N -2.39 -2.10 1.21; Si -2.81 0.56 -1.91; N -3.08 0.69 1.41; N 0.82 -0.31 -3.35; N -1.24 2.75 1.70; Si 1.76 2.87 0.86"}, "cell 3": {"from_its_crystal_eV": 1.96, "charge_correction_in_that_eV": 0.23, "film's_bonds_changed": "none", "neighbours_Å": "H 1.81, H 1.81, N 2.22, N 2.43", "guest's_Bader_charge_e": 0.41, "cell's_moment_μB": 1.0, "guest's_Hirshfeld_moment_μB": 0.63, "highest_filled_level": {"over_the_film's_valence_edge_eV": -0.02, "share_on_the_guest": 0.42}, "lowest_empty_level": {"over_the_film's_valence_edge_eV": 1.3, "share_on_the_guest": 0.55}, "atoms_within_3.6_Å_of_the_guest_xyz": "H 0.35 0.16 -1.77; H 1.76 0.03 0.42; N -1.93 1.01 -0.43; N -0.83 -0.70 2.18; H -1.67 1.96 -0.21; Si 2.54 -1.32 0.54; Si 0.61 -1.01 -2.79; H 0.36 -2.28 -2.12; N 1.65 -2.19 1.79; N -3.03 -1.19 0.59; Si -3.25 0.45 0.65; Si -1.46 0.79 2.94; Si 0.58 -1.50 2.98; Si -2.19 -1.75 1.95; Si -2.53 1.00 -2.07; H -0.52 1.92 2.79; H 1.67 2.93 -0.61; N 2.54 -2.08 -1.01; N -2.52 -0.83 -2.21"}, "cell 4": {"from_its_crystal_eV": 1.6, "charge_correction_in_that_eV": 0.17, "film's_bonds_changed": {"broken": {"Si–N": 3, "Si–H": 1}, "made": {"Si–N": 2}}, "neighbours_Å": "H 1.55, N 2.14, Si 2.32, Si 2.36, N 2.65", "guest's_Bader_charge_e": -0.41, "cell's_moment_μB": 1.0, "guest's_Hirshfeld_moment_μB": 0.05, "atoms_within_3.6_Å_of_the_guest_xyz": "H -0.88 -0.78 -1.02; N 1.22 1.46 0.99; Si 1.71 -1.02 -1.19; Si -0.48 1.75 -1.51; N 0.36 -1.99 1.71; N 3.02 -0.13 -0.57; N 0.10 0.47 3.07; N -2.13 -1.49 1.73; H 1.24 -2.44 1.55; N -0.30 3.13 -0.44; H -1.89 1.73 -1.96; H -2.80 -1.30 0.99; Si 1.17 3.03 0.44; Si 1.53 1.31 2.64; N 1.73 -2.74 -0.78; Si -1.13 -2.81 1.42; N 1.73 -0.61 -2.80; N 0.60 1.86 -2.87; Si 0.37 -1.19 3.25; N -1.31 -3.27 -0.28"}}}, "+2": {"mean_from_its_crystal_eV": {"r²SCAN": 3.56, "r²SCAN+rVV10": 3.39, "PBEsol": 3.08}, "mean_from_the_free_atom_eV": {"r²SCAN": -0.54, "r²SCAN+rVV10": -1.05, "PBEsol": -1.37, "HSE06": -0.11, "DD-PBE0": -0.12}, "r²SCAN_lowest_sites": {"cell 1": {"from_its_crystal_eV": 3.19, "charge_correction_in_that_eV": 0.87, "film's_bonds_changed": {"broken": {"Si–H": 1}, "made": {"N–H": 1}}, "neighbours_Å": "H 1.65, N 2.20, Si 2.29", "guest's_Bader_charge_e": -0.22, "cell's_moment_μB": 0, "lowest_empty_level": {"over_the_film's_valence_edge_eV": 1.45, "share_on_the_guest": 0.3}, "atoms_within_3.6_Å_of_the_guest_xyz": "H 0.85 0.08 1.41; N -1.10 -0.73 -1.76; Si 1.55 -1.68 -0.23; H -1.31 -1.66 -1.36; H -2.43 0.10 1.38; H 2.18 0.73 -1.76; H -0.86 1.79 -2.19; Si 1.46 1.26 2.29; H -0.14 -1.53 2.61; Si 0.35 -1.14 -2.82; N 1.11 -2.33 -1.79; Si -2.71 0.05 -1.76; N 3.10 -0.96 0.07; N 1.33 -2.91 0.93; N 0.55 2.67 2.13; N 1.20 0.27 -3.32; N 2.99 1.27 -1.44"}, "cell 2": {"from_its_crystal_eV": 4.12, "charge_correction_in_that_eV": 0.88, "film's_bonds_changed": {"broken": {"N–H": 1}, "made": {"N–H": 1}}, "neighbours_Å": "N 2.00, N 2.06, N 2.08, N 2.30", "guest's_Bader_charge_e": 0.66, "cell's_moment_μB": 0, "highest_filled_level": {"over_the_film's_valence_edge_eV": -0.82, "share_on_the_guest": 0.29}, "lowest_empty_level": {"over_the_film's_valence_edge_eV": 1.4, "share_on_the_guest": 0.47}, "atoms_within_3.6_Å_of_the_guest_xyz": "N -0.04 0.55 -1.93; N 0.85 -1.80 -0.55; N -0.50 2.01 0.20; N 1.02 0.33 2.03; H 1.68 -1.40 -0.99; H 1.90 0.48 1.49; Si 0.28 1.94 1.80; Si 0.14 2.19 -1.61; H -2.56 -0.91 0.47; Si 1.52 -2.67 0.91; Si -0.06 -2.69 -1.83; Si -0.49 -0.20 -3.36; N 0.67 -2.40 2.39; N 3.09 1.53 0.55"}, "cell 3": {"from_its_crystal_eV": 3.47, "charge_correction_in_that_eV": 0.9, "film's_bonds_changed": {"broken": {"Si–H": 1}, "made": {"N–H": 1}}, "neighbours_Å": "H 2.14, N 2.15, Si 2.21, N 2.21, N 2.43, N 2.58", "guest's_Bader_charge_e": -0.18, "cell's_moment_μB": 0, "highest_filled_level": {"over_the_film's_valence_edge_eV": -0.6, "share_on_the_guest": 0.47}, "lowest_empty_level": {"over_the_film's_valence_edge_eV": 1.87, "share_on_the_guest": 0.35}, "atoms_within_3.6_Å_of_the_guest_xyz": "H 0.56 -0.32 -2.04; N -1.67 -1.13 -0.73; Si 0.55 -1.18 1.78; N 2.07 0.75 -0.18; N -1.40 1.56 -1.23; H 2.04 1.29 0.69; N -1.19 1.69 1.55; H 0.70 -2.38 -1.14; H -2.29 -1.63 -0.06; N 0.20 0.17 -2.87; Si -0.74 -2.42 -1.48; Si -1.23 2.68 0.17; Si -2.59 0.23 -1.43; H -2.09 1.32 1.83; N 2.29 -1.33 1.60; N 0.25 -0.07 3.11; Si -0.31 1.80 -2.54; Si 3.12 -0.62 0.23; Si 0.01 1.66 2.77; Si 2.42 2.03 -1.43; N -0.43 -2.53 2.35; N 1.46 2.42 2.19"}, "cell 4": {"from_its_crystal_eV": 3.45, "charge_correction_in_that_eV": 0.82, "film's_bonds_changed": "none", "neighbours_Å": "H 1.63, N 2.08, N 2.10, N 2.14", "guest's_Bader_charge_e": 0.56, "cell's_moment_μB": 0, "lowest_empty_level": {"over_the_film's_valence_edge_eV": 0.85, "share_on_the_guest": 0.41}, "atoms_within_3.6_Å_of_the_guest_xyz": "H 0.01 -0.35 -1.60; N 0.71 1.95 -0.01; N -0.05 0.58 2.02; N 0.11 -1.94 0.91; Si 1.37 1.59 1.59; H 1.00 -2.35 0.68; Si 0.21 -1.09 2.44; Si 1.52 -0.85 -2.07; N -2.35 -1.33 0.83; Si -1.41 -2.70 0.54; N 2.75 0.11 -1.42; H -3.01 -1.14 0.07; Si -0.49 3.17 0.38; Si 3.27 -0.25 0.14; H -1.60 2.71 1.18; N 2.97 1.01 1.32; N 1.51 -2.56 -1.67; N 2.79 -1.83 0.74; Si 0.88 2.91 -1.63"}}}}, "doubts": ["Some of these results are doubtful; see the notes after them."], "notes_on_the_results": {"doubts": ["At charge +1, the cells' sites rank quite differently in HSE06 and DD-PBE0 than in r²SCAN, so the mean there is probably too high, and its levels unsure.", "At charge +2 in cell 4, the guest binds to or undoes a flaw of the cell's own (N with 2 bonds), which may hold some of the charge, and may be rarer in a real film."]}, "run_times": ["the guest's starting places, by geometry alone, 4 runs: 10 to 11 s each on 4 vCPUs (AMD EPYC 9755).", "relaxations with a learned potential, and not DFT, 32 runs (133 atoms): 6 to 31 s each on one shared H100.", "relaxations at each charge, in r²SCAN at the searches' cutoff, in our DFT code, 4 runs (133 atoms): 110 to 146 s each on one H100.", "relaxations at each charge, in r²SCAN at the searches' cutoff, in our DFT code, 12 runs (133 atoms): 109 to 357 s each on 4 vCPUs (AMD EPYC 9755, AMD EPYC 9845).", "relaxations of the film with the guest taken out, in r²SCAN at the searches' cutoff, in our DFT code, 9 runs (132 atoms): 150 to 460 s each on 4 vCPUs (AMD EPYC 9755).", "single points in r²SCAN, with the search for lower states, in our DFT code, 9 runs (132 atoms): 44 to 195 s each on 8 vCPUs (AMD EPYC 9755, Intel Xeon 6975P-C).", "single points in r²SCAN, then r²SCAN+rVV10, then PBEsol, with the search for lower states, in our DFT code, 20 runs (132 to 133 atoms): 40 to 329 s each on 8 vCPUs (AMD EPYC, AMD EPYC 9755, Intel Xeon 6975P-C).", "single points in HSE06, then DD-PBE0, with the search for lower states, in our DFT code, 4 runs (132 atoms): 13 to 18 s each on one H200.", "single points in HSE06, then DD-PBE0, with the search for lower states, in our DFT code, 8 runs (133 atoms): 23 to 37 s each on one H100.", "single points in HSE06, then DD-PBE0, with the search for lower states, in our DFT code, 8 runs (133 atoms): 367 to 836 s each on 16 vCPUs (AMD EPYC, AMD EPYC 9755, Intel Xeon 6975P-C).", "the free atom in r²SCAN, in our DFT code (1 atoms): 465 s on 8 vCPUs (AMD EPYC).", "the free atom in r²SCAN+rVV10, in our DFT code (1 atoms): 400 s on 8 vCPUs (AMD EPYC).", "the free atom in PBEsol, in our DFT code (1 atoms): 123 s on 8 vCPUs (AMD EPYC).", "the free atom in HSE06, in our DFT code (1 atoms): 120 s on 8 vCPUs (AMD EPYC).", "the free atom in DD-PBE0, in our DFT code (1 atoms): 89 s on 8 vCPUs (AMD EPYC 9755).", "the guest's own crystal, relaxed in r²SCAN, in our DFT code (1 atoms): 10 s on 8 vCPUs (AMD EPYC).", "the guest's own crystal, relaxed in r²SCAN+rVV10, in our DFT code (1 atoms): 13 s on 8 vCPUs (AMD EPYC).", "the guest's own crystal, relaxed in PBEsol, in our DFT code (1 atoms): 11 s on 8 vCPUs (AMD EPYC)."]}